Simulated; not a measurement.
{"formula": "Sr2CdGe2OS6", "space_group": "P-42_1m", "property": "a U for most anions' p and metals' d shells, and the gap", "method": {"name": "ACBN0, starting from the crystal as relaxed in r²SCAN", "program": "Octopus 16.4; Quantum ESPRESSO 7.5", "run_in": "PBEsol+U by ACBN0", "as_run": ["Octopus calculated a U, less its J, for each shell below, from its own orbitals and occupations by ACBN0, self-consistently in PBEsol, without spin or spin–orbit coupling and with no atom moved."], "by_quantity": ["band gap: PBEsol with ACBN0's U's"], "in_general": "ACBN0 gives most anions' p shells and most metals' filled or filling d shells a U, from their Hartree–Fock energy, self-consistently in PBEsol without spin–orbit coupling. Its orbitals aren't orthogonalised, which can change gaps by 1 eV. A magnet starts from its ground state's order, and its orbitals' states aren't searched. On 67 crystals, four magnetic, our tests missed measured gaps by 0.5 eV on average, and by up to 2.4. Octopus calculates the U's and the bands, and Quantum ESPRESSO checks the gap with the same U's. Our own scripts read the gaps from them."}, "notes": ["Octopus calculated a U, less its J, for each shell below, from its own orbitals and occupations by ACBN0, self-consistently in PBEsol, without spin or spin–orbit coupling and with no atom moved.", "The band edges were sought on the k-mesh, and at the ground state's own edges and nearest valleys."], "values": {"band_gap_by_ACBN0_in_eV": 3.22, "mean_U_of_the_most_electronegative_anion's_p_shell_by_ACBN0_in_eV": 0.6}, "structure": {"cell": {"a": 9.665, "c": 6.24}, "sites": [["Sr", "4e", 0.1558, 0.6558, 0.4875], ["Cd", "2a", 0, 0, 0], ["Ge", "4e", 0.3762, 0.8762, 0.0951], ["O", "2c", 0, 0.5, 0.788], ["S", "4e", 0.3664, 0.8664, 0.7507], ["S", "8f", 0.0623, 0.1848, 0.7345]], "relaxed_in": "r²SCAN", "starting_structure": "a measured one from the Crystallography Open Database"}, "notes_on_the_results": {"notes": ["Hubbard U: Cd 4d 6.34, Ge 3d 20.71, O 2p 0.59, S1 3p 3.73 and S2 3p 3.52 eV. No other shell gets one. A state counts towards a U by its share on that shell, so the U is smaller, often by half, where the shell's band mixes with another.", "Band gap: those U's give 3.22 eV (Quantum ESPRESSO, which checks it, gives 3.23 eV). It is direct. In plain PBEsol, on the same structure, the gap is 2.30 eV."]}, "run_times": {"this_calculation": ["Octopus, PBEsol ACBN0 self-consistent DFT+U ground state with a second run without U (24 atoms, 16 k-points, 38×58×58 real-space grid): 98 min on 16 vCPUs (Intel Xeon)."]}}